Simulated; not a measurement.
{"formula": "BaCuRu5O11", "space_group": "P6_3mc", "property": "magnetocrystalline anisotropy and orbital moments", "method": {"name": "r²SCAN with spin–orbit coupling, by second variation with a local stand-in for r²SCAN's exchange–correlation kernel in the spins' response", "program": "dft", "known_error": "Our tests hardly cover such a crystal, and so don't give its error."}, "notes": ["These values belong to the calculated collinear order, which may well not be the real one, and another order would have others.", "Orbital moments are means over a site's atoms, within atomic spheres, in second variation, and positive where parallel to the atom's spin.", "With 4d and 5d ions we have set three insulators against measurements, whose sizes are uncertain by a factor of two or three. For SrRu₂O₆ and NaOsO₃ r²SCAN gave the measured easy axis, but a smaller size, by up to about five times, or fifteen with canting left out. For (NH₄)₂ReF₆, with rubidium standing in for its ammonium, it gave about twice the size that a powder's susceptibility suggests, and the other sign.", "The finest k-mesh has 400 points, with 222 empty bands and a smearing of 0.05 eV.", "The remaining notes are on the crystal's structure and ground state.", "r²SCAN binds monovalent Cu in oxides too weakly against divalent Cu and the metal, by about 0.1 eV for each Cu atom in our test against measurement. So it makes Cu₂O unstable against CuO and Cu, though the real one is stable.", "r²SCAN can choose the wrong magnetic order, or give one to a crystal that really has none."], "caution": "Some of these results are doubtful; see the notes after them.", "values": {"anisotropy_constant_MJ_per_m3": -2.78, "anisotropy_energy_meV_per_magnetic_atom": -0.6, "easy_plane_at_right_angles_to": "c", "direction_is_clear_of_the_known_error": null, "orbital_moments_μB": {"spins along c": {"Cu": 0.062, "Ru1": 0.02, "Ru2": 0.013, "Ru3": 0.023, "O2": 0.008, "O1": 0.004, "O3": 0.002, "O4": 0.002, "O5": 0.005}, "spins along a": {"Cu": 0.02, "Ru1": 0.013, "Ru2": 0.01, "Ru3": 0.016, "O2": 0.009, "O1": 0.005, "O3": 0.004, "O4": 0.003, "O5": 0.007}}}, "structure": {"cell": {"a": 5.846, "c": 13.946}, "sites": [["Ba", "2b", "1/3", "2/3", 0], ["Cu", "2b", "1/3", "2/3", 0.485], ["Ru", "2a", 0, 0, 0.0935], ["Ru", "2a", 0, 0, 0.4001], ["Ru", "6c", 0.4929, 0.5071, 0.7446], ["O", "2b", "1/3", "2/3", 0.3193], ["O", "2b", "1/3", "2/3", 0.6575], ["O", "6c", 0.1464, 0.8536, 0.4962], ["O", "6c", 0.1704, 0.8296, 0.1679], ["O", "6c", 0.1706, 0.8294, 0.8278]], "relaxed_in": "r²SCAN", "starting_structure": "a calculated one from the Materials Project"}, "ground_state": {"method": "r²SCAN", "program": "dft", "energy_above_hull_meV_per_atom": 19, "magnetic_order": "antiferromagnetic", "kind_of_order_is_decided_in_this_method": false}, "notes_on_the_results": {"notes": ["In the calculated order, spins are parallel out to 3.58 Å, and opposed in all of the Ru1–Ru3 pairs at 3.60 Å and in none of the Ru2–Ru3 pairs at 3.64 Å. An element's sites are numbered as they come in the structure. The real crystal's pattern can be another.", "These values may be far off, even in sign, since it is an insulator whose Cu has 5 of one spin's d orbitals, and 5 of the other's, over 80% full.", "Spin–orbit coupling is added to the collinear state by second variation. In r²SCAN the spin moments within atomic spheres are Cu ±0.36, Ru1 ±0.91, Ru2 ±0.92, Ru3 ±1.02, O2 ±0.18, O1 ±0.08, O3 ±0.14, O4 ±0.05, O5 ±0.18 μB. The magnetic atoms are taken to be those of Cu, Ru1, Ru2 and Ru3. Without spin–orbit coupling, and on a rough k-mesh, the gap is about 0.1 eV.", "The spins come out lying in the plane at right angles to c. Along c they cost 0.60 meV per magnetic atom more, so K = −2.78 MJ/m³, to within about 0.06 from the k-points and their smearing.", "In meV per magnetic atom, the energy along a less that along c is made of −0.58 from spin–orbit coupling in second variation and −0.01 from the dipolar fields of every atom's moment, an anion's too (without a sample's shape). Half the change in each element's spin–orbit energy is Ba +0.00, Cu +0.20, Ru −0.75, O −0.01. That splits what two elements cause together equally between them, and would add up to the first part if second order were exact.", "The DFT code's own check of how the spins respond is poor here, so second variation may be far off a self-consistent result.", "The anisotropy is for 0 K, and includes the dipolar energy. We haven't tested the orbital moments against measurements. The anisotropy belongs to the distorted crystal, and can be quite different in space group P6_3/mmc, with which the relaxation began.", "The remaining notes are on the crystal's structure and ground state.", "The crystal's relaxation began in space group P6_3/mmc with 36 atoms in the primitive cell, and didn't keep that symmetry.", "The magnetic order is undecided, since the lowest states are too close to rank with confidence.", "Without a U, the gap in r²SCAN of a compound with moments on an open d shell can be several times too narrow.", "The ground state leaves out spin–orbit coupling, which is strong on Ru, and can change or remove the moments, and with them the order and any gap."]}, "run_times": {"this_property": ["r²SCAN single point with force-theorem magnetic anisotropy, 2 runs (36 atoms, 50 k-points, spin-polarised): 3.0 min and 11 min (400-point k-mesh for the non-self-consistent bands) on 16 vCPUs (Intel Xeon).", "pymatgen, Ewald sums of magnetic dipoles: 2 s on 4 vCPUs (AMD EPYC).", "Together these used 3.6 vCPU-hours."]}}